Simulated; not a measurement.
{"formula": "La2HfPt4Si3", "space_group": "P-4m2", "property": "optical response and colour of a metal", "method": {"name": "r²SCAN", "program": "dft", "known_error": "In our tests on 21 metals, its reflectance near 633 nm missed the measured one by 4 percentage points in the median, but by 19 to 28 in copper, TiN and AuAl₂, and in an earlier test by 38 in VN."}, "notes": ["The spectrum is that of independent particles, without local fields or spin–orbit coupling. The free electrons' damping isn't calculated, but taken as 0.1 eV. The transitions between bands are smeared by 0.1 eV, and their lifetimes, which would smooth peaks and dips, are left out.", "A reflectance is a flat surface's at normal incidence, and the colour is that of its mirror reflection in daylight. They and ε are means over polarisations. The film is free-standing and has that mean ε, and the sunlight is AM1.5G. The sphere is far smaller than the wavelength, and a value for a range is a mean over photon energy. The dip is the lowest clear local minimum from 390 to 750 nm, and its place is only rough.", "r²SCAN misplaces the f levels of La, so the transitions from or to them are unreliable.", "The lowest plasmon is taken as the first energy at which ε₁ rises through zero with an ε₂ under 2, or under 5 if that zero is sharp. The strongest peak of energy loss can lie far higher. Over 8 eV ε₁ often grazes zero, so the plasmon can be many eV wide, and another zero could have counted. Its energy hasn't been tested against measurement."], "structure": {"cell": {"a": 4.336, "c": 10.265}, "sites": [["La", "2g", 0, 0.5, 0.2607], ["Hf", "1a", 0, 0, 0], ["Pt", "1c", 0.5, 0.5, 0.5], ["Pt", "1d", 0, 0, 0.5], ["Pt", "2g", 0, 0.5, 0.8574], ["Si", "1b", 0.5, 0.5, 0], ["Si", "2g", 0, 0.5, 0.6224]], "relaxed_in": "r²SCAN", "starting_structure": "a calculated one from the Alexandria database"}, "values": {"unscreened_plasma_energy_of_free_electrons_eV": 3.19, "least_unscreened_plasma_energy_over_polarisations_eV": 1.96, "polarisation_of_plasmon_and_onset": "across c", "lowest_plasmon_eV": 15.19, "interband_onset_eV": null, "reflectance_percent": {"450 nm": 43, "550 nm": 39, "633 nm": 46, "650 nm": 45}, "permittivity_at_633_nm": {"ε1": 2.8, "ε2": 15}, "dip_in_reflectance": {"wavelength_nm": 530, "reflectance_percent": 38}, "interband_ε2": {"0.5 eV": 78, "0.75 eV": 45, "1 eV": 24, "1.25 eV": 15, "1.5 eV": 14, "2 eV": 15, "3 eV": 12, "5 eV": 9.9}, "colour_CIELAB": {"L*": 71, "a*": 6, "b*": -1, "C*": 6}, "sunlight_absorbed_by_an_opaque_piece_percent": 49, "daylight_through_a_10_nm_film_percent": 36, "width_of_hyperbolic_range_eV": 0.0, "absorption_of_a_small_sphere_in_water_um2_per_um3": {"400 to 700 nm": 15, "700 to 1350 nm": 8.9}, "mean_interband_ε2_from_800_to_2500_nm": 31}, "ground_state": {"method": "r²SCAN", "program": "dft", "energy_above_hull_meV_per_atom": 67, "magnetic_order": "none"}, "notes_on_the_results": {"notes": ["The free electrons' plasma energy is 3.19 eV (3.7 across c and 2.0 along c). The plasmon is given for light polarised across c, where the crystal conducts best. That polarisation's ε₁ first rises through zero at 1.49 eV, but with an ε₂ of 7.9 that is too damped to count as a plasmon. The lowest zero that is sharp, or has little loss, is the plasmon at 15.19 eV.", "Up to 8 eV, the mean ε₂ of the transitions between bands has a local peak of 14 at 2.7 eV. For light polarised across c, the ε₂ of the transitions between bands is already over 1 at 0.3 eV, the lowest energy that is looked at, so no onset is given. A clear window, in which it stays under 1 just above the plasmon, is looked for only where the plasmon lies under 5 eV.", "At 633 nm, by axis, ε is 6.2 + 12i across c and −3.9 + 22i along c. Depending on the polarisation, it reflects 39% across c and 59% along c, a contrast of 20 points.", "Between 0.5 and 5 eV, a small sphere of it in water absorbs with its most prominent peak at 1.41 eV, where its cross-section for each volume is 14 μm² per μm³ and ε is −2.3 + 8.0i for the polarisation that absorbs most. By 5 eV that cross-section has risen further, to 47. The sphere's plasmon needs ε₁ near −3.5 and a small ε₂.", "From 5.45 eV to 6.16 eV, ε₁ is negative for one polarisation and positive for another, and that is the widest of several such stretches. But to count as hyperbolic it has to be larger in size than ε₂ in both, and no such range is 0.05 eV wide. Within that stretch it comes nearest at 5.96 eV, where ε is 0.59 + 8.2i across c and −0.86 + 7.7i along c."]}, "run_times": {"this_property": ["r²SCAN single point with independent-particle optics (10 atoms, 294 k-points, 147-point k-mesh for the optics, 174 bands, k·p interpolation between the k-points): 1.9 min on 4 vCPUs (AMD EPYC)."]}}